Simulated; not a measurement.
{"formula": "Ti3VZn2", "space_group": "P4/mmm", "property": "altermagnetism and spin splitting", "method": {"name": "r²SCAN", "program": "dft", "known_error": "Its classing of a given order agreed with a second analysis for all 137 antiferromagnets in our tests, so it is as sure as the calculated order and structure."}, "notes": ["In the calculated order, spins are opposed in all of the V–V pairs at 3.15 Å and in none at 4.45 Å. The real crystal's pattern can be another.", "The remaining notes are on the crystal's structure and ground state.", "r²SCAN can give a metal moments that are too large, or that the real one lacks, and can choose the wrong order."], "caution": "The crystal's structure or ground state is in some doubt; see the notes after the results.", "values": {"is_altermagnet": false, "largest_spin_moment_within_a_sphere_μB": 1.91}, "structure": {"cell": {"a": 3.149, "c": 9.435}, "sites": [["Ti", "1a", 0, 0, 0], ["Ti", "2g", 0, 0, 0.3329], ["V", "1d", 0.5, 0.5, 0.5], ["Zn", "2h", 0.5, 0.5, 0.1688]], "relaxed_in": "r²SCAN", "starting_structure": "a calculated one from the Alexandria database"}, "ground_state": {"method": "r²SCAN", "program": "dft", "energy_above_hull_meV_per_atom": 3, "magnetic_order": "antiferromagnetic"}, "notes_on_the_results": {"notes": ["It isn't an altermagnet, since a translation takes one spin's atoms to the other's, which makes the two spins' bands the same at every k-point. None of the orders that were searched is one.", "The remaining notes are on the crystal's structure and ground state.", "In its magnetic order, a distortion strains the crystal by up to 1.7%, which is averaged out in the structure that is given."]}}